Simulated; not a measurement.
{"formula": "CsPb2VI8", "space_group": "P-1", "property": "magnetic ground state among collinear orders", "method": {"name": "r²SCAN+U+rVV10 (U = 1 eV on V)", "program": "dft", "known_error": "On oxides and halides with a U in our tests, it told rightly whether a magnet has a net moment or is an antiferromagnet in 158 of 184, missed measured ordered moments by 0.3 μB on average, and gave an order to 10 of 11 that really have none. Its competing phases and elements may have used any of our builds. Put on one zero, their energies agreed within 0.13 meV per atom in nine of ten, but about one magnetic run in fifty ended in another state."}, "notes": ["The moments are spins alone, and a site's is that within a sphere whose radius is about 0.4 of its atom's shortest bond.", "The values with spin–orbit coupling rest on a further run, with no atom moved and the spins started along c. All the others leave it out.", "In our tests on five chlorides and bromides, the gap in r²SCAN with a U was up to 1.5 eV too narrow.", "With spin–orbit coupling a gap in r²SCAN+U+rVV10 is usually too narrow, so it needn't be nearer the real one than the gap without."], "caution": "Some of these results are doubtful; see the notes after them.", "structure": {"cell": {"a": 7.817, "b": 7.445, "c": 8.92, "alpha": 72.92, "beta": 90.58, "gamma": 91.98}, "sites": [["Cs", "1a", 0, 0, 0], ["Pb", "2i", 0.4433, 0.4967, 0.2624], ["V", "1g", 0, 0.5, 0.5], ["I", "2i", 0.0436, 0.4154, 0.2198], ["I", "2i", 0.2515, 0.2452, 0.6295], ["I", "2i", 0.2489, 0.7896, 0.4116], ["I", "2i", 0.4495, 0.7806, 0.9337]], "relaxed_in": "r²SCAN+U+rVV10 (U = 1 eV on V)", "starting_structure": "a calculated one from the Alexandria database"}, "values": {"magnetic_order": "antiferromagnetic", "kind_of_order_is_decided_in_this_method": false, "net_moment_μB_per_formula_unit": 0.0, "site_moments_μB": {"V": [1.99, -1.99]}, "with_spin_orbit": {"sizes_of_spin_moments_μB": {"V": 2.0}}, "without_it_on_the_same_k_points": {"sizes_of_spin_moments_μB": {"V": 1.99}}, "list_of_orders": [{"order": "the ground state's order (spins opposed in none of the V–V pairs at 7.44 Å, all at 7.82 Å and all at 8.92 Å)", "energy_meV_per_magnetic_atom": -29}, {"order": "spins opposed in all of the V–V pairs at 7.44 Å, all at 7.82 Å and all at 8.92 Å", "energy_meV_per_magnetic_atom": -1.0}, {"order": "spins opposed in all of the V–V pairs at 7.44 Å, none at 7.82 Å and all at 8.92 Å", "energy_meV_per_magnetic_atom": -0.5}, {"order": "spins opposed in all of the V–V pairs at 7.44 Å, all at 7.82 Å and none at 8.92 Å", "energy_meV_per_magnetic_atom": -0.5}, {"order": "parallel spins", "energy_meV_per_magnetic_atom": 0}]}, "ground_state": {"method": "r²SCAN+U+rVV10", "program": "dft", "energy_above_hull_meV_per_atom": 34}, "notes_on_the_results": {"notes": ["By their coarse meshes of k-points, the list's energies can be several meV off.", "The crystal's relaxation moved far from the starting structure.", "The magnetic order is undecided, since the lowest states are too close to rank with confidence. One of them has a net moment of 2.0 μB per formula unit, and the values are for another. Spins are parallel out to 7.45 Å, and opposed in all of the V–V pairs at 7.82 Å and in all at 8.92 Å. The spins form alternating (101) layers, 5.8 Å apart. With its spins parallel, the net moment is 2.00 μB per formula unit, which counts the spin outside the spheres too.", "This is the lowest state found from 13 collinear starts. The list's distances and energies, per V, are from rougher runs with fewer k-points, on the structure relaxed from parallel spins. With the two compared states relaxed and with the full k-points, this state lies 0.8 meV per V below parallel spins. The list leaves out further states, from −0.5 up.", "The list's differences are far larger than the final runs', so its states probably have other fillings of the orbitals, and those differences aren't couplings of the spins.", "The electrons with a U may settle in several states, and this is the lowest that a search found in this cell.", "The ground state's band edges weren't searched for again with spin–orbit coupling, so its gap with that may be too wide."]}}